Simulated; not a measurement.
{"formula": "Ca2NiTa2O8", "space_group": "C2/c", "property": "Bader charges", "method": {"name": "r²SCAN+U (U = 2.4 eV on Ni), with Bader's analysis of the density", "program": "our DFT code", "known_error": "In our tests on over 100 crystals, our DFT code's and VASP's mean charges of an element differed by 0.01 e in the median, and by about 0.3 e at most, in perchlorates, where our DFT code's match a calculation with all the electrons."}, "notes": ["Sites are numbered by element in the order of the structure's list, and are given only where an element's atoms differ by 0.05 e or more.", "A Bader charge is not an oxidation state: in a salt it's usually smaller, and in an alloy it also counts how the atoms share the space.", "Our own script averages the atoms' charges, and gives any maximum of the density on a bond between two like atoms of a non-metal or metalloid to those atoms.", "The values leave out spin–orbit coupling.", "The remaining notes are on the crystal's structure and ground state.", "In our tests on oxides of divalent Mn or Ni, the gap in r²SCAN with a U was mostly too narrow, by up to 1.8 eV.", "r²SCAN+U can choose the wrong magnetic order, or give one to a crystal that really has none."], "caution": "The crystal's structure or ground state is in some doubt; see the notes after the results.", "structure": {"cell": {"a": 18.659, "b": 6.214, "c": 5.414, "beta": 91.31}, "sites": [["Ca", "8f", 0.2072, 0.1857, 0.2439], ["Ni", "4e", 0, 0.1321, 0.25], ["Ta", "8f", 0.1096, 0.347, 0.7592], ["O", "8f", 0.056, 0.1413, 0.5856], ["O", "8f", 0.068, 0.3712, 0.0966], ["O", "8f", 0.1804, 0.4443, 0.5078], ["O", "8f", 0.1837, 0.1488, 0.8433]], "relaxed_in": "r²SCAN+U (U = 2.4 eV on Ni)", "starting_structure": "a calculated one from the Materials Project"}, "values": {"mean_charges_e": {"Ca": 1.58, "Ni": 1.4, "Ta": 2.95, "O": -1.31}, "charges_of_unlike_sites_e": {"O1": -1.22, "O2": -1.3, "O3": -1.38, "O4": -1.33}, "mean_basin_volumes_Å3": {"Ca": 11.3, "Ni": 9.6, "Ta": 9.6, "O": 13.2}}, "ground_state": {"method": "r²SCAN+U", "program": "our DFT code", "energy_above_hull_meV_per_atom": 123, "magnetic_order": "ferromagnetic", "kind_of_order_is_decided_in_this_method": false}, "notes_on_the_results": {"notes": ["The remaining notes are on the crystal's structure and ground state.", "The magnetic order is undecided, since the lowest states are too close to rank with confidence.", "The gap depends on the order: in r²SCAN+U and on the same k-points, another state, with opposed spins and no net moment, has a gap that is 0.14 eV wider."]}, "run_times": {"this_property": ["Our DFT code, r²SCAN+U single point with Bader charges (26 atoms, 120 k-points, spin-polarised): 82 s on 16 vCPUs (AMD EPYC)."]}}